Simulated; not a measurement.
{"formula": "Li2UCl6", "space_group": "P-31c", "property": "electric field gradients and quadrupole couplings", "method": {"name": "r²SCAN+rVV10", "program": "dft", "known_error": "In our tests on 74 crystals, none a known magnet or with a U, 83 quadrupole couplings lay typically 10% from the measured ones, but small ones can be far off, and in four salts with nearly degenerate d orbitals Fe's Mössbauer splittings were mostly 1.6 to 3 times too large."}, "notes": ["The gradients are for atoms at rest. Vzz is the tensor's principal value of largest size. A coupling is the size of eQVzz/h, for the isotope's tabulated quadrupole moment Q (Stone, IAEA, INDC(NDS)-0833, 2021). A site's number counts its element's sites in the structure's order.", "Spin–orbit coupling is left out, which can move the gradients at and beside U. In our tests it moved some heavy elements' by next to nothing, and Bi's in Bi₂Se₃ by over half.", "The gradients are those of the magnetic state, whose order, uneven filling of the orbitals or slight distortion can give a site a gradient or an asymmetry that the structure's symmetry forbids. Where it makes a site's atoms differ, the largest is given. An NQR line leaves out the hyperfine field of that order, which would split it.", "The remaining notes are on the crystal's structure and ground state.", "A partly filled 5f shell has several states in r²SCAN, and a calculation can end in one that is up to 0.1 eV per atom above the lowest, with another gap and another ranking of the magnetic orders. In our tests against measurement, r²SCAN bound uranium's fluorides and chlorides too strongly, by 0.06 to 0.24 eV per atom, and most at its highest valences.", "The ground state's moments on uranium are the spins alone, without the orbital moments that spin–orbit coupling brings. The real moments on uranium, and their order, may be quite different, or they may vanish.", "r²SCAN puts the filled 5f levels of uranium too high and the empty ones too low, so the real gap may be much wider than r²SCAN's, as it was by 1.5 to 2 eV in our tests of three dioxides.", "The ground state's two gaps alone don't show whether spin–orbit coupling has inverted the bands.", "With spin–orbit coupling a gap in r²SCAN+rVV10 is usually too narrow, unless the bands are inverted, so it needn't be nearer the real one than the gap without.", "r²SCAN+rVV10 can choose the wrong magnetic order, or give one to a crystal that really has none."], "caution": "The crystal's structure or ground state is in some doubt; see the notes after the results.", "structure": {"cell": {"a": 6.506, "c": 11.765}, "sites": [["Li", "2a", 0, 0, 0.25], ["Li", "2c", "1/3", "2/3", 0.25], ["U", "2d", "2/3", "1/3", 0.25], ["Cl", "12i", 0.0062, 0.3334, 0.129]], "relaxed_in": "r²SCAN+rVV10", "starting_structure": "a guess, made by putting other elements into another crystal's structure, and relaxing or resizing it with learned potentials"}, "values": {"sites": {"Li1": {"Vzz_1e21_V_per_m2": -0.009, "asymmetry": 0.0, "isotope": "7Li", "quadrupole_coupling_size_MHz": 0.0085, "highest_NQR_line_MHz": 0.0042}, "Li2": {"Vzz_1e21_V_per_m2": -0.008, "asymmetry": 0.0, "isotope": "7Li", "quadrupole_coupling_size_MHz": 0.0075, "highest_NQR_line_MHz": 0.0038}, "U": {"Vzz_1e21_V_per_m2": null}, "Cl": {"Vzz_1e21_V_per_m2": 2.13, "asymmetry": 0.22, "Vzz_axis": "at 78° to its shortest bond (to Li)", "isotope": "35Cl", "quadrupole_coupling_size_MHz": 4.2, "highest_NQR_line_MHz": 2.12}}}, "ground_state": {"method": "r²SCAN+rVV10", "program": "dft", "energy_above_hull_meV_per_atom": 27, "magnetic_order": "ferromagnetic", "kind_of_order_is_decided_in_this_method": false}, "notes_on_the_results": {"notes": ["In 10²¹ V/m², Vzz comes out as +25.4 (asymmetry 0.00) at U. That isn't given as a value, since the f shell may be partly filled, and this calculation can't be relied on for which of its orbitals are filled.", "By Löwdin's projections, Cl's p orbital along the axis of Vzz holds 1.75 electrons, and the two across it 1.84 each on average. These counts move charge from anions to cations, so they compare only between sites with like neighbours, and to about 0.03 electron. In our tests an imbalance of under 0.2 electron followed the gradient poorly.", "The remaining notes are on the crystal's structure and ground state.", "Another structure of this formula, one from the Materials Project in space group P-31m, lies 8 meV per atom below the crystal.", "The magnetic order is undecided, since the lowest states are too close to rank with confidence."]}, "run_times": {"this_property": ["r²SCAN+rVV10 single point with electric field gradients (18 atoms, 144 k-points, spin-polarised): 39 s on 16 vCPUs (Intel Xeon).", "r²SCAN+rVV10 single point (18 atoms, 144 k-points, spin-polarised): 48 s on 16 vCPUs (Intel Xeon).", "Together these used 23 vCPU-minutes."]}}